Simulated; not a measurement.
{"formula": "Hg2Tl6Te3", "space_group": "P-1", "property": "relaxed structure and formation energy", "method": {"name": "r²SCAN+rVV10", "program": "our DFT code"}, "notes": ["The values with spin–orbit coupling rest on a further run, with no atom moved. All the others leave it out. In our tests on six compounds, our DFT code and VASP differed by 0.01 eV per atom on average in the coupling's effect on the formation energy.", "The hull is built from a list of measured and predicted phases of these elements, in the same method. Most of those were relaxed by a learned potential and then loosely by DFT, which in a few left the potential's cell as it was.", "Without spin–orbit coupling, which lowers free atoms of Tl, Pb, Bi and Po, the cohesive energy is too high.", "The states at the Fermi level are averaged over about 0.1 eV.", "A label such as Tl1 counts that element's sites, in the structure's order.", "The crystal's structure is within 0.1 Å of space group C2/m.", "The formation energy is relative to solid Hg, hcp Tl and trigonal Te.", "Our list of phases has no other structure of this formula, so none was compared."], "caution": "Some of these results are doubtful; see the notes after them.", "structure": {"cell": {"a": 5.028, "b": 5.279, "c": 13.836, "alpha": 83.16, "beta": 79.67, "gamma": 89.87}, "sites": [["Hg", "2i", 0.4638, 0.276, 0.0723], ["Tl", "2i", 0.0847, 0.5169, 0.8307], ["Tl", "2i", 0.2793, 0.3562, 0.4406], ["Tl", "2i", 0.3771, 0.8481, 0.2447], ["Te", "1a", 0, 0, 0], ["Te", "2i", 0.1826, -0.0345, 0.6354]], "relaxed_in": "r²SCAN+rVV10", "before_relaxation": {"source": "a calculated one from the Alexandria database", "space_group": "P-1", "cell": {"a": 5.154, "b": 5.516, "c": 14.184, "alpha": 79.11, "beta": 80.45, "gamma": 89.01}, "sites": [["Hg", "2i", 0.4672, 0.26, 0.0652], ["Tl", "2i", 0.0848, 0.5885, 0.8253], ["Tl", "2i", 0.2898, 0.266, 0.4102], ["Tl", "2i", 0.3859, 0.795, 0.23], ["Te", "1a", 0, 0, 0], ["Te", "2i", 0.1744, 0.0869, 0.6408]]}}, "values": {"formation_energy_eV_per_atom": -0.217, "energy_above_hull_meV_per_atom": 64, "cohesive_energy_eV_per_atom": 2.32, "band_gap_eV": 0.0, "states_at_fermi_level_per_eV_per_atom": 0.09, "unenhanced_sommerfeld_coefficient_mJ_per_K2_per_mol_of_atoms": 0.21, "density_g_per_cm3": 9.31, "volume_Å3_per_atom": 32.61, "magnetic_order": "none", "formation_energy_with_spin_orbit_eV_per_atom": -0.174, "band_gap_with_spin_orbit_eV": 0.0, "states_at_fermi_level_with_spin_orbit_per_eV_per_atom": 0.11, "dimensions_of_bonding": 3, "is_polar": false, "nearest_neighbours_Å": {"Hg–Hg": 2.89, "Hg–Tl": 3.05, "Hg–Te": 3.12, "Tl–Te": 3.16}, "neighbours": {"Hg": "1 Hg at 2.89 Å, 3 Tl (1 at 3.05 and 2 at 3.10 Å) and 2 Te at 3.12 Å", "Tl1": "2 Hg at 3.10 Å, 3 Te (1 at 3.34, 1 at 3.35 and 1 at 3.64 Å) and 2 Tl at 3.40 Å [1 more Te at 4.17 Å]", "Tl2": "3 Te (1 at 3.16 and 2 at 3.27 Å) and 3 Tl (2 at 3.44 and 1 at 3.49 Å)", "Tl3": "1 Hg at 3.05 Å, 2 Te at 3.22 Å and 3 Tl (2 at 3.40 and 1 at 3.49 Å)", "Te1": "4 Hg at 3.12 Å and 4 Tl (2 at 3.35 and 2 at 3.64 Å) [distorted TeHg₄Tl₄ hexagonal bipyramid]", "Te2": "6 Tl at 3.16 to 3.34 Å [TeTl₆ octahedron, angles 76 to 103°]"}, "lowest_mixture_of_other_formulas": [{"formula": "Tl2Te", "space_group": "C2/c", "share_of_atoms": 0.818, "formation_energy_eV_per_atom": -0.342, "structure_is_from": "the Materials Project"}, {"formula": "Hg", "share_of_atoms": 0.182}], "energy_above_that_mixture_meV_per_atom": 64}, "notes_on_the_results": {"notes": ["DFT reaches this structure both by itself and after a learned potential has taken the relaxation's first steps. No distortion of lower symmetry was looked for, except any that an order of spins or orbitals brings, so the crystal may be unstable against one.", "The crystal's relaxation moved far from the starting structure.", "Through its 3 Te, Tl1 shares an edge with 1 Tl, and corners with 9 Tl (Tl–Te–Tl 80 to 180°). Through its 3 Te, Tl2 shares edges with 3 Tl, and corners with 9 Tl (Tl–Te–Tl 84 to 176°). Through its 2 Te, Tl3 shares an edge with 1 Tl, and corners with 8 Tl (Tl–Te–Tl 80 to 165°). That count leaves out Hg.", "No moments survive from a start with parallel spins.", "It has no gap, as the valence and conduction bands overlap, by at least 0.30 eV.", "With spin–orbit coupling it has no gap, as the valence and conduction bands overlap by at least 0.31 eV. Without it there is none, as they overlap by at least 0.30 eV. The two overlaps come from different k-points, so a change in them needn't all be the coupling's."], "on_the_method": {"known_error": "On compounds with a large volume per atom in our tests, it missed measured formation enthalpies by 0.06 eV per atom and volumes by 1.7% on average. Its competing phases and elements may have used any of our builds. Put on one zero, their energies agreed within 0.13 meV per atom in nine of ten, but about one magnetic run in fifty ended in another state."}}, "run_times": {"relaxation_and_ground_state": ["The learned potential PET-MAD, first guess at the structure, which DFT may not use (11 atoms): 10 s on 4 vCPUs (Intel Xeon).", "Our DFT code, r²SCAN+rVV10 single point, 4 runs (11 atoms): from 6 s (32 k-points, spin-polarised) to 19 s (112 k-points, spin-polarised, light settings) on 16 vCPUs, summing to 44 s.", "Our DFT code, r²SCAN+rVV10 relaxation, 4 runs (11 atoms): from 14 s (50 k-points, 6 steps) to 95 s (140 k-points, 12 steps) on 16 vCPUs (Intel Xeon), summing to 4.0 min.", "Our DFT code, r²SCAN+rVV10 single point with band energies, 2 runs (11 atoms, 160 k-points): 22 s (bands at 21 k-points) and 66 s (bands at 324 k-points) on 16 vCPUs (Intel Xeon).", "Our DFT code, r²SCAN+rVV10 single point with density of states (11 atoms, 60 k-points, 480-point k-mesh for the density of states): 28 s on 16 vCPUs (Intel Xeon).", "Our DFT code, r²SCAN+rVV10+SOC single point with density of states (11 atoms, 60 k-points, 480-point k-mesh for the density of states): 1.8 min on 16 vCPUs (Intel Xeon).", "Our DFT code, r²SCAN+rVV10+SOC single point with band energies (11 atoms, 60 k-points, bands at 12 k-points): 30 s on 16 vCPUs (Intel Xeon).", "Together these used 2.4 vCPU-hours."]}}